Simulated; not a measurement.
{"reaction": "HfMe(OMe)3 → Hf(OMe)3 + Me", "what": "Loss of Me from trimethoxo(methyl)hafnium as a radical, in the gas", "ligands": {"Me": "methyl", "OMe": "methoxo"}, "about": "Each species is calculated as one uncharged molecule in vacuum, in its lowest form found, whatever its form in a real solid, liquid or vapour. Molecules are chosen to fill series, and some have never been made.", "series": ["Loss of Me from MMe(OMe)3 as a radical, in the gas", "Loss of X from Hf(OMe)3X as a radical, in the gas", "Loss of Me from HfMeZ3 as a radical, in the gas"], "method": {"program": "The DFT code, in Gaussian basis sets, with all electrons and scalar relativity (X2C).", "structures": "Shapes, conformers and spins were searched with the learned potential OrbMol-v2. The lowest few of each spin were then relaxed in PBE0-D3(BJ), which also gave the harmonic vibrations. That used x2c-TZVPPall on C and H, and the energies' basis on other atoms.", "energies": "Single points on those structures, each with a search for lower electronic states, in x2c-TZVPPall (quadruple zeta from K on) with added diffuse functions, and with no counterpoise correction. Open shells are unrestricted, and so is a singlet where that lowers it. Each species has the spin that is lowest in ωB97M-V, which is the main method. ωB97M(2) is a double hybrid. Its second-order term can fail badly for a partly filled d shell, above all in the first row.", "CCSD(T)": "On restricted Hartree–Fock orbitals, in x2c-TZVPPall, plus MP2's change on going to x2c-QZVPPall with added diffuse functions. Hf to Hg instead have cc-pwCVTZ-PP and cc-pwCVQZ-PP, with core potentials. The valence is correlated, with any shells just under it, and the rest is frozen. It isn't extrapolated to a complete basis.", "thermal_terms": "An ideal gas at 1 bar, of rigid rotors with PBE0-D3(BJ)'s unscaled harmonic vibrations. The entropy of modes under about 100 cm⁻¹ is damped by Grimme's formula. Only one conformer counts, so entropies and free energies of floppy molecules are rough. All the methods share these terms, and the spin–orbit shift.", "charges_and_bond_orders": "Intrinsic charges and spin populations come from the DFT code's own form of intrinsic atomic orbitals, and bond orders are Wiberg–Mayer indices in similar orbitals.", "spin_orbit_coupling": "Its shift is that of self-consistent two-component PBE0, in a triple-zeta basis with spin–orbit core potentials on heavy atoms. A light degenerate radical has its first-order lowering instead, and a free F, Cl or Br atom has its hydride's shift plus that lowering (an atom's from the DFT code's built-in PBE atom)."}, "check_against_measurements": "This reaction counts as unchecked, as the check had too few cases like it. On 30 measured transition metals' bond enthalpies (nearly all to F, Cl or methyl, and none of them to Zr or Hf), ωB97M-V is off by a mean of 18 kJ/mol (4.8%), and passes the marks that were set beforehand.", "check_of_the_search": "Of 139 random reactions that were searched again, with 2.5 times the effort and other random starts, 0 of 263 species and 2 of 32 saddles came out over 4 kJ/mol lower. The largest fall in a barrier was 41 kJ/mol (13%). The reaction enthalpies moved by a mean of 0.1 kJ/mol (0.04%). That leaves out 1 whose repeat hadn't ended.", "products_less_reactants": {"enthalpy_at_298_K_kJ_per_mol": {"ωB97M-V": 327.6, "PBE0-D3(BJ)": 312.5, "r²SCAN-D4": 299.0, "ωB97M(2)": 323.8, "CCSD(T)": 319.0}, "agreement": "The 5 values agree on its sign. They span 29 kJ/mol, or 9% of ωB97M-V's.", "its_parts_kJ_per_mol": {"ωB97M-V electronic energy": 336.8, "spin–orbit shift": 0.3, "PBE0-D3(BJ) zero-point energy": -13.2, "heating to 298 K": 3.7}, "PBE0-D3(BJ)_entropy_at_298_K_J_per_mol_K": 166, "ωB97M-V_Gibbs_energy_at_1_bar_kJ_per_mol": {"298 K": 278, "500 K": 243, "700 K": 209}, "D3(BJ)_dispersion's_part_of_PBE0's_value_kJ_per_mol": 7.4}, "the_broken_bond_in_PBE0-D3(BJ)": {"ligand": "Me", "distances_Å": {"Hf–C": 2.221}, "bond_order": 0.83, "relaxed_force_constant_N_per_m": 190, "ligand's_intrinsic_charge_e": -0.43, "ligand's_Bader_charge_e": -0.58, "electronic_energy_to_part_the_unrelaxed_fragments_kJ_per_mol": 373, "their_relaxation_afterwards_kJ_per_mol": {"the rest": -12, "the ligand": -39}}, "ceilings_on_the_rate": {"method": "A rough ceiling, as no path was searched: the equilibrium constant, times the rate at which the two products would rejoin if every collision of hard spheres 5 Å across did so, and at most kT/h. A barrier to rejoining, a change of spin or the need to line up makes the real rate lower, perhaps by powers of ten. It's the forward rate alone, in the high-pressure limit, so a small molecule at a reactor's pressure can be far slower, and a surface far faster. The rates aren't checked against measurements, and an error of 10 kJ/mol changes one 8-fold at 300 °C. The methods share their entropies, whose error can be tenfold too, and isn't in the spread.", "200 °C": {"log10_of_the_rate_per_s": {"ωB97M-V": -17.4, "PBE0-D3(BJ)": -15.7, "r²SCAN-D4": -14.2, "ωB97M(2)": -16.9, "CCSD(T)": -16.4}, "spread_across_methods_in_powers_of_ten": 3.2, "in_ωB97M-V": {"set_by": "the products' parting", "ΔH_kJ_per_mol": 327, "log10_of_the_prefactor_of_exp(−ΔH/RT)_per_s": 18.7}}, "300 °C": {"log10_of_the_rate_per_s": {"ωB97M-V": -11.1, "PBE0-D3(BJ)": -9.7, "r²SCAN-D4": -8.4, "ωB97M(2)": -10.7, "CCSD(T)": -10.3}, "spread_across_methods_in_powers_of_ten": 2.6, "in_ωB97M-V": {"set_by": "the products' parting", "ΔH_kJ_per_mol": 326, "log10_of_the_prefactor_of_exp(−ΔH/RT)_per_s": 18.7}}, "400 °C": {"log10_of_the_rate_per_s": {"ωB97M-V": -6.6, "PBE0-D3(BJ)": -5.4, "r²SCAN-D4": -4.4, "ωB97M(2)": -6.3, "CCSD(T)": -5.9}, "spread_across_methods_in_powers_of_ten": 2.2, "in_ωB97M-V": {"set_by": "the products' parting", "ΔH_kJ_per_mol": 325, "log10_of_the_prefactor_of_exp(−ΔH/RT)_per_s": 18.6}}}, "species": [{"species": "HfMe(OMe)3", "name": "trimethoxo(methyl)hafnium", "formula": "C4H12HfO3", "spin": "singlet", "starts_relaxed": {"by the learned potential": 32, "by DFT, until clearly higher": 1}, "in_PBE0-D3(BJ)": {"bonds_to_the_centre": [{"ligand": "Me", "count": 1, "distances_Å": {"Hf–C": 2.221}, "bond_order": 0.83, "relaxed_force_constant_N_per_m": 190, "ligand's_intrinsic_charge_e": -0.43}, {"ligand": "OMe", "count": 3, "distances_Å": {"Hf–O": 1.91}, "bond_order": 1.0, "relaxed_force_constant_N_per_m": 410, "ligand's_intrinsic_charge_e": -0.37}], "angles_degrees": {"C–Hf–O": [106], "O–Hf–O": [113]}, "centre's_charge_e": {"intrinsic": 1.54, "Bader": 2.57}, "dipole_moment_D": 1.86, "highest_filled_level_eV": -7.14, "orbital_gap_eV": 6.81, "zero_point_energy_kJ_per_mol": 416.0, "entropy_at_298_K_J_per_mol_K": 512, "strongest_harmonic_infrared_bands_[cm⁻¹,km/mol]": [[482, 116], [1224, 1341], [1270, 143], [3008, 360], [3075, 218]], "atoms_Å": "Hf 0.000 0.000 0.000; C 2.170 -0.459 -0.118; H 2.511 -1.026 0.754; H 2.773 0.455 -0.167; H 2.410 -1.053 -1.007; C -0.504 1.783 2.722; O -0.221 1.029 1.594; H -0.985 2.728 2.450; H 0.416 2.014 3.268; H -1.173 1.240 3.397; C -0.815 1.715 -2.690; O -0.404 0.984 -1.586; H -1.652 1.222 -3.195; H -1.136 2.720 -2.397; H 0.005 1.815 -3.408; C -1.625 -2.861 0.123; O -0.879 -1.694 0.073; H -2.308 -2.853 0.979; H -0.968 -3.731 0.219; H -2.220 -2.983 -0.788"}}, {"species": "Hf(OMe)3", "name": "trimethoxohafnium", "formula": "C3H9HfO3", "spin": "doublet", "⟨S²⟩_in_ωB97M-V": 0.751, "starts_relaxed": {"by the learned potential": 32, "by DFT, until clearly higher": 1}, "in_PBE0-D3(BJ)": {"bonds_to_the_centre": [{"ligand": "OMe", "count": 3, "distances_Å": {"Hf–O": 1.909}, "bond_order": 1.01, "relaxed_force_constant_N_per_m": 411, "ligand's_intrinsic_charge_e": -0.38}], "angles_degrees": {"O–Hf–O": [120]}, "centre's_charge_e": {"intrinsic": 1.15, "Bader": 2.07}, "centre's_intrinsic_spin_population": 1.04, "dipole_moment_D": 0.01, "highest_filled_level_eV": -4.47, "orbital_gap_eV": 3.16, "zero_point_energy_kJ_per_mol": 324.6, "entropy_at_298_K_J_per_mol_K": 483, "strongest_harmonic_infrared_bands_[cm⁻¹,km/mol]": [[174, 31], [493, 152], [1222, 1393], [3010, 346], [3079, 203]], "atoms_Å": "Hf 0.000 0.000 0.000; C -3.050 -1.047 0.682; O -1.767 -0.606 0.394; H -3.733 -0.807 -0.138; H -3.430 -0.573 1.593; H -3.061 -2.131 0.830; C 1.439 -0.848 -2.841; O 0.834 -0.495 -1.644; H 0.697 -1.205 -3.563; H 2.171 -1.646 -2.682; H 1.959 0.009 -3.280; C 1.607 1.897 2.164; O 0.934 1.097 1.252; H 0.916 2.586 2.661; H 2.382 2.488 1.666; H 2.087 1.282 2.932"}}, {"species": "Me", "name": "methyl radical", "formula": "CH3", "smiles": "[CH3]", "spin": "doublet", "⟨S²⟩_in_ωB97M-V": 0.753}], "run_times": ["search over shapes, conformers and spins, with the learned potential OrbMol-v2, 3 runs (4 to 20 atoms): 14 to 99 s each on 4 vCPUs (AMD EPYC).", "PBE0-D3(BJ) relaxations and vibrations, in the DFT code, 2 runs (16 to 20 atoms): 288 to 309 s each on 8 vCPUs (AMD EPYC).", "single points in four functionals, with PBE0's charges and bond orders, in the DFT code, 2 runs (16 to 20 atoms): 124 to 140 s each on 8 vCPUs (AMD EPYC).", "PBE0-D3(BJ) relaxations and vibrations, in the DFT code (4 atoms): 14 s on 4 vCPUs (Intel Xeon).", "single points in four functionals, with PBE0's charges and bond orders, in the DFT code (4 atoms): 15 s on 4 vCPUs (AMD EPYC).", "PBE0 single points without and with spin–orbit coupling, in the DFT code, 2 runs (16 to 20 atoms): 16 to 48 s each on 8 vCPUs (AMD EPYC).", "CCSD(T) in a triple-zeta basis, and MP2 in a quadruple-zeta one, in the DFT code, 2 runs (16 to 20 atoms): 363 to 1,003 s each on 32 vCPUs (AMD EPYC).", "CCSD(T) in a triple-zeta basis, and MP2 in a quadruple-zeta one, in the DFT code, in which at least one calculation stopped for want of memory (16 atoms): 110 s on 16 vCPUs (AMD EPYC).", "PBE0 single points without and with spin–orbit coupling, in the DFT code (4 atoms): 3 s on 4 vCPUs (AMD EPYC).", "CCSD(T) in a triple-zeta basis, and MP2 in a quadruple-zeta one, in the DFT code (4 atoms): 4 s on 4 vCPUs (AMD EPYC).", "PBE0-D3(BJ) single points of the two unrelaxed fragments, in the DFT code (16 atoms): 15 s on 8 vCPUs (AMD EPYC)."]}